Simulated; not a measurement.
{"formula": "C11H14N2O6S", "space_group": "P2_1", "property": "relaxed structure and formation energy", "method": {"name": "r²SCAN+rVV10", "program": "dft", "known_error": "On molecular and organic crystals with hydrogen in our tests, none with a Hubbard U, it put 14 formation energies 0.1 eV per atom below their measured enthalpies, and made volumes 5% too small, on average. Its competing phases and elements may have used any of our builds. Put on one zero, their energies agreed within 0.13 meV per atom in nine of ten, but about one magnetic run in fifty ended in another state."}, "notes": ["The hull is built from a list of measured and predicted phases of these elements, in the same method. Most of those were relaxed by a learned potential and then loosely by DFT, which in a few left the potential's cell as it was.", "The formation energy leaves out zero-point energy, which matters with so much hydrogen, and in our tests those of compounds rich in N–H bonds lay 0.06 to 0.19 eV per atom below their measured enthalpies.", "The cohesive energy is relative to free atoms, and not to free molecules.", "An organic compound can lie far above the hull and still keep, since its bonds change only over high barriers.", "The groups are judged by their atoms' distances, and leave out bonds to metals.", "A label such as C1 counts that element's sites, in the structure's order.", "The formation energy is relative to graphite, H₂ molecules, O₂ molecules, N₂ molecules and orthorhombic S₈.", "Our list of phases has no other structure of this formula, so none was compared.", "In a crystal of molecules, the gap in r²SCAN+rVV10 was typically 35 to 45% narrower than by G₀W₀ in our tests."], "structure": {"cell": {"a": 7.04, "b": 8.991, "c": 10.821, "beta": 107.37}, "sites": [["C", "2a", 0.004, 0, 0.4471], ["C", "2a", 0.0227, 0.6102, 0.9247], ["C", "2a", 0.0543, 0.391, 0.6488], ["C", "2a", 0.0791, 0.7809, 0.3403], ["C", "2a", 0.1814, 0.4888, 0.9524], ["C", "2a", 0.1943, 0.9973, 0.5318], ["C", "2a", 0.2713, 0.7787, 0.4243], ["C", "2a", 0.3028, 0.4925, 0.097], ["C", "2a", 0.3299, 0.888, 0.5202], ["C", "2a", 0.3478, 0.2829, 0.3994], ["C", "2a", 0.468, 0.3797, 0.1193], ["H", "2a", 0.0316, 0.6955, 0.2668], ["H", "2a", 0.1009, 0.5845, 0.5441], ["H", "2a", 0.1056, 0.3813, 0.9324], ["H", "2a", 0.2347, 0.1555, 0.0584], ["H", "2a", 0.2052, 0.462, 0.1544], ["H", "2a", 0.2113, 0.3085, 0.3235], ["H", "2a", 0.2422, 0.0792, 0.6083], ["H", "2a", 0.2356, 0.8573, 0.8511], ["H", "2a", 0.3203, 0.2839, 0.4933], ["H", "2a", 0.3217, 0.0405, 0.8487], ["H", "2a", 0.3637, 0.6035, 0.1241], ["H", "2a", 0.373, 0.6925, 0.4144], ["H", "2a", 0.3835, 0.6034, 0.8698], ["H", "2a", 0.4032, 0.1745, 0.3803], ["O", "2a", 0.0351, 0.7249, 0.8676], ["O", "2a", 0.1242, 0.0783, 0.0284], ["O", "2a", 0.3344, 0.2433, 0.805], ["O", "2a", 0.4299, 0.4547, 0.687], ["O", "2a", 0.4304, 0.2433, 0.1089], ["O", "2a", 0.4867, 0.3976, 0.3948], ["N", "2a", 0.3094, 0.5049, 0.8712], ["N", "2a", 0.3484, 0.9299, 0.8556], ["S", "2a", 0.2988, 0.3927, 0.7531]], "relaxed_in": "r²SCAN+rVV10", "before_relaxation": {"source": "a measured one from the Crystallography Open Database", "space_group": "P2_1", "cell": {"a": 7.146, "b": 8.987, "c": 11.142, "beta": 108.09}, "sites": [["C", "2a", 0.0043, 0, 0.4469], ["C", "2a", 0.0215, 0.6075, 0.9212], ["C", "2a", 0.0494, 0.3922, 0.6477], ["C", "2a", 0.0856, 0.7846, 0.3429], ["C", "2a", 0.1798, 0.4861, 0.9474], ["C", "2a", 0.1919, 0.999, 0.5316], ["C", "2a", 0.2754, 0.7835, 0.4276], ["C", "2a", 0.3054, 0.4923, 0.0878], ["C", "2a", 0.3289, 0.8916, 0.5221], ["C", "2a", 0.349, 0.2897, 0.3946], ["C", "2a", 0.4682, 0.3778, 0.1114], ["H", "2a", 0.0478, 0.7114, 0.2784], ["H", "2a", 0.0877, 0.5737, 0.5471], ["H", "2a", 0.1132, 0.387, 0.9302], ["H", "2a", 0.208, 0.1341, 0.056], ["H", "2a", 0.2219, 0.4713, 0.142], ["H", "2a", 0.2258, 0.3075, 0.3266], ["H", "2a", 0.2285, 0.0715, 0.5968], ["H", "2a", 0.261, 0.8691, 0.8511], ["H", "2a", 0.3238, 0.2929, 0.4762], ["H", "2a", 0.331, 0.0261, 0.857], ["H", "2a", 0.3628, 0.5929, 0.1088], ["H", "2a", 0.3675, 0.7102, 0.4212], ["H", "2a", 0.375, 0.5891, 0.8698], ["H", "2a", 0.4012, 0.1917, 0.3833], ["O", "2a", 0.0318, 0.7228, 0.8675], ["O", "2a", 0.1219, 0.0725, 0.0332], ["O", "2a", 0.3208, 0.2411, 0.8029], ["O", "2a", 0.4228, 0.4484, 0.6899], ["O", "2a", 0.4299, 0.2418, 0.101], ["O", "2a", 0.49, 0.4027, 0.3914], ["N", "2a", 0.3024, 0.5033, 0.8661], ["N", "2a", 0.3496, 0.9281, 0.8616], ["S", "2a", 0.2909, 0.3901, 0.7523]]}}, "values": {"formation_energy_eV_per_atom": -0.408, "energy_above_hull_meV_per_atom": 210, "cohesive_energy_eV_per_atom": 4.74, "band_gap_eV": 3.9, "gap_is_direct": true, "least_direct_gap_eV": 3.9, "density_g_per_cm3": 1.54, "volume_Å3_per_atom": 9.61, "magnetic_order": "none", "covalent_groups_of_non_metals_per_formula_unit": {"C11H14N2O6S": 1}, "dimensions_of_bonding": 0, "is_polar": true, "nearest_neighbours_Å": {"H–N": 1.01, "H–O": 1.02, "C–H": 1.08, "C–O": 1.22, "C–C": 1.38, "O–S": 1.44}, "neighbours": {"C1, C4, C6 and C7": "1 H at 1.08 Å and 2 C at 1.38 to 1.40 Å (C–C–C 119 to 120°)", "C2": "2 O at 1.22 and 1.31 Å (124° apart) and 1 C at 1.53 Å", "C3": "2 C at 1.39 and 1.40 Å (120° apart) and 1 S at 1.75 Å", "C5": "1 H at 1.09 Å, 1 N at 1.44 Å and 2 C at 1.53 and 1.54 Å", "C8": "2 H at 1.09 Å (110° apart) and 2 C at 1.51 and 1.54 Å (C–C–C 108°)", "C9": "1 O at 1.35 Å and 2 C at 1.40 Å", "C10": "3 H at 1.09 Å and 1 O at 1.43 Å", "C11": "1 O at 1.25 Å, 1 N at 1.32 Å (O–C–N 121°) and 1 C at 1.51 Å", "H1, H2, H3, H5, H6, H7, H9, H11, H12 and H14": "1 C at 1.08 to 1.09 Å", "H4": "1 O at 1.02 Å, facing 1 O at 1.54 Å (O–H···O 168°)", "H8, H10 and H13": "1 N at 1.01 to 1.03 Å, facing 1 O at 1.78 to 1.90 Å (N–H···O 161 to 172°)", "O1 and O5": "1 C at 1.22 to 1.25 Å", "O2": "1 H at 1.02 Å and 1 C at 1.31 Å", "O3 and O4": "1 S at 1.44 to 1.45 Å", "O6": "2 C at 1.35 and 1.43 Å (117° apart)", "N1": "1 H at 1.03 Å, 1 C at 1.44 Å and 1 S at 1.61 Å (C–N–S 122°)", "N2": "2 H at 1.01 and 1.02 Å (120° apart) and 1 C at 1.32 Å", "S": "2 O at 1.44 and 1.45 Å (119° apart), 1 N at 1.61 Å and 1 C at 1.75 Å"}, "lowest_mixture_of_other_formulas": [{"formula": "C", "share_of_atoms": 0.309}, {"formula": "(NH4)2CO3·H2O", "space_group": "Pnma", "share_of_atoms": 0.25, "formation_energy_eV_per_atom": -0.855, "structure_is_from": "OQMD"}, {"formula": "H2O", "space_group": "R-3", "share_of_atoms": 0.221, "formation_energy_eV_per_atom": -1.067, "structure_is_from": "the Materials Project"}, {"formula": "(NH4)2SO4", "space_group": "Pna2_1", "share_of_atoms": 0.165, "formation_energy_eV_per_atom": -0.92, "structure_is_from": "the Materials Project"}, {"formula": "(NH4)2S5", "space_group": "P2_1/c", "share_of_atoms": 0.055, "formation_energy_eV_per_atom": -0.3, "structure_is_from": "the Materials Project"}], "energy_above_that_mixture_meV_per_atom": 210}, "measured": ["Measured at 100 K: a = 7.146 Å, b = 8.987 Å, c = 11.142 Å and β = 108.09° (Acta Crystallographica E, 2010; COD 2227519). The relaxed volume is 3.9% smaller. In the measured cell, the relaxed fractional coordinates put every atom but H within 0.11 Å of its measured place, and every H within 0.27 Å. A measured place of H is often rough, above all where it was found with X-rays, which hardly see H and put it too near the atom that it is bonded to."], "notes_on_the_results": {"notes": ["DFT reaches this structure both by itself and after a learned potential has taken the relaxation's first steps. No distortion of lower symmetry was looked for, except any that an order of spins or orbitals brings, so the crystal may be unstable against one.", "The strongest bonds, judged by their lengths, form separate C₁₁H₁₄O₆N₂S groups, and the shortest contact between those is H–O at 1.54 Å. Between atoms other than H it is O–O at 2.55 Å.", "No moments survive from a start with parallel spins.", "The band gap is direct, at the zone-boundary point k = (0.5, 0, 0). The valence bands are as high at the zone-boundary point k = (0.5, 0, −0.5), to within 0.01 eV. Here k is in the reciprocal axes of the conventional cell."]}, "run_times": {"relaxation_and_ground_state": ["The learned potential PET-MAD, first guess at the structure, which DFT may not use (68 atoms): 45 s on 4 vCPUs (AMD EPYC).", "r²SCAN+rVV10 single point, 2 runs (68 atoms, 16 k-points, spin-polarised): 21 to 25 s each on 16 vCPUs.", "r²SCAN+rVV10 relaxation, 4 runs (68 atoms): from 27 s (12 k-points, 7 steps) to 65 s (16 k-points, 15 steps) on 16 vCPUs, summing to 2.7 min.", "r²SCAN+rVV10 single point with band energies, 3 runs (68 atoms, 16 k-points): from 21 s (bands at 22 k-points) to 51 s (bands at 69 k-points) on 16 vCPUs (AMD EPYC), summing to 1.7 min.", "Together these used 86 vCPU-minutes."]}}